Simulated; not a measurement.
{"formula": "ScPd5Si", "space_group": "P4/mmm", "property": "optical response and colour of a metal", "method": {"name": "r²SCAN", "program": "dft", "known_error": "In our tests on 21 metals, its reflectance near 633 nm missed the measured one by 4 percentage points in the median, but by 19 to 28 in copper, TiN and AuAl₂, and in an earlier test by 38 in VN."}, "notes": ["The spectrum is that of independent particles, without local fields or spin–orbit coupling. The free electrons' damping isn't calculated, but taken as 0.1 eV. The transitions between bands are smeared by 0.1 eV, and their lifetimes, which would smooth peaks and dips, are left out.", "A reflectance is a flat surface's at normal incidence, and the colour is that of its mirror reflection in daylight. They and ε are means over polarisations. The film is free-standing and has that mean ε, and the sunlight is AM1.5G. The sphere is far smaller than the wavelength, and a value for a range is a mean over photon energy.", "The lowest plasmon is taken as the first energy at which ε₁ rises through zero with an ε₂ under 2, or under 5 if that zero is sharp."], "structure": {"cell": {"a": 3.947, "c": 6.944}, "sites": [["Sc", "1a", 0, 0, 0], ["Pd", "1c", 0.5, 0.5, 0], ["Pd", "4i", 0, 0.5, 0.2944], ["Si", "1d", 0.5, 0.5, 0.5]], "relaxed_in": "r²SCAN", "starting_structure": "a calculated one from the Alexandria database"}, "values": {"unscreened_plasma_energy_of_free_electrons_eV": 3.84, "least_unscreened_plasma_energy_over_polarisations_eV": 3.54, "polarisation_of_plasmon_and_onset": "across c", "lowest_plasmon_eV": null, "interband_onset_eV": 0.53, "reflectance_percent": {"450 nm": 59, "550 nm": 61, "633 nm": 57, "650 nm": 56}, "permittivity_at_633_nm": {"ε1": 13, "ε2": 32}, "interband_ε2": {"0.5 eV": 0.54, "0.75 eV": 3.2, "1 eV": 19, "1.25 eV": 25, "1.5 eV": 26, "2 eV": 32, "3 eV": 15, "5 eV": 8.2}, "colour_CIELAB": {"L*": 82, "a*": -3, "b*": 1, "C*": 3}, "sunlight_absorbed_by_an_opaque_piece_percent": 45, "daylight_through_a_10_nm_film_percent": 13, "width_of_hyperbolic_range_eV": 0.0, "absorption_of_a_small_sphere_in_water_um2_per_um3": {"400 to 700 nm": 11, "700 to 1350 nm": 3.1}, "mean_interband_ε2_from_800_to_2500_nm": 15}, "ground_state": {"method": "r²SCAN", "program": "dft", "energy_above_hull_meV_per_atom": 0, "magnetic_order": "none"}, "notes_on_the_results": {"notes": ["The free electrons' plasma energy is 3.84 eV (4.0 across c and 3.5 along c). The plasmon is given for light polarised across c, where the crystal conducts best. That polarisation's ε₁ first rises through zero at 0.67 eV, but with an ε₂ of 7.6 that is too damped to count as a plasmon. That polarisation has no plasmon up to 24 eV.", "Up to 8 eV, the mean ε₂ of the transitions between bands has local peaks of 33 at 2.1 eV and 13 at 4.0 eV. For light polarised across c, the ε₂ of the transitions between bands first reaches 1 at 0.53 eV.", "At 633 nm, depending on the polarisation, it reflects 59% across c and 53% along c, a contrast of 6 points.", "Between 0.5 and 5 eV, a small sphere of it in water absorbs with its most prominent peak at 3.54 eV, where its cross-section for each volume is 37 μm² per μm³ and ε is −1.3 + 9.1i for the polarisation that absorbs most. By 5 eV that cross-section has risen further, to 60. The sphere's plasmon needs ε₁ near −3.5 and a small ε₂.", "From 3.62 eV to 3.92 eV, ε₁ is negative for one polarisation and positive for another, and that is the widest of several such stretches. But to count as hyperbolic it has to be larger in size than ε₂ in both, and no such range is 0.05 eV wide. Within that stretch it comes nearest at 3.76 eV, where ε is 1.5 + 11i across c and −2.7 + 11i along c."]}, "run_times": {"this_property": ["r²SCAN single point with independent-particle optics (7 atoms, 512 k-points, 64 empty bands): 7.6 min on 4 vCPUs (AMD EPYC)."]}}